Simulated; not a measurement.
{"formula": "EuI2", "space_group": "P2_1/c", "property": "magnetic ground state among collinear orders", "method": {"name": "r²SCAN+rVV10", "program": "dft", "known_error": "On compounds whose moments are Eu's in our tests, it told rightly whether a magnet has a net moment or is an antiferromagnet in 40 of 65, gave a net moment to 25 of the 51 antiferromagnets, and gave moments to all 6 that have no magnetic order. Its competing phases and elements may have used any of our builds. Put on one zero, their energies agreed within 0.13 meV per atom in nine of ten, but about one magnetic run in fifty ended in another state."}, "notes": ["The moments are spins alone, and a site's is that within a sphere whose radius is about 0.4 of its atom's shortest bond.", "A label such as I1 counts that element's sites, in the structure's order.", "The values with spin–orbit coupling rest on a further run, with no atom moved and the spins started along c. All the others leave it out.", "r²SCAN can make the volume of a compound of divalent Eu 5% too small.", "r²SCAN puts europium's filled 4f states too high, so the real gap may be much wider than r²SCAN's.", "With spin–orbit coupling a gap in r²SCAN+rVV10 is usually too narrow, so it needn't be nearer the real one than the gap without."], "caution": "Some of these results are doubtful; see the notes after them.", "structure": {"cell": {"a": 7.501, "b": 8.219, "c": 7.823, "beta": 97.83}, "sites": [["Eu", "4e", 0.2106, 0.055, 0.3079], ["I", "4e", 0.0816, 0.7266, 0.5033], ["I", "4e", 0.4008, 0.1072, 0.7172]], "relaxed_in": "r²SCAN+rVV10", "starting_structure": "a measured one from the Crystallography Open Database"}, "values": {"magnetic_order": "ferromagnetic", "kind_of_order_is_decided_in_this_method": true, "net_moment_μB_per_formula_unit": 7.0, "magnetisation_T": 0.68, "site_moments_μB": {"Eu": 6.94, "I1": -0.04, "I2": -0.03}, "with_spin_orbit": {"sizes_of_spin_moments_μB": {"Eu": 6.92}, "net_spin_moment_μB_per_formula_unit": 6.98}, "without_it_on_the_same_k_points": {"sizes_of_spin_moments_μB": {"Eu": 6.94}, "net_spin_moment_μB_per_formula_unit": 7.0}, "list_of_orders": [{"order": "parallel spins", "energy_meV_per_magnetic_atom": 0}, {"order": "spins opposed in none of the Eu–Eu pairs at 4.73 Å, all at 5.01 Å, none at 5.06 Å, all at 6.13 Å and none at 6.36 Å", "energy_meV_per_magnetic_atom": 0.8}, {"order": "spins opposed in none of the Eu–Eu pairs at 4.73 Å, half at 5.01 Å, 1/4 at 5.06 Å, 1/4 at 6.13 Å and 1/4 at 6.36 Å", "energy_meV_per_magnetic_atom": 1.1}, {"order": "spins opposed in none of the Eu–Eu pairs at 4.73 Å, none at 5.01 Å, half at 5.06 Å, half at 6.13 Å and half at 6.36 Å", "energy_meV_per_magnetic_atom": 1.7}, {"order": "spins opposed in none of the Eu–Eu pairs at 4.73 Å, none at 5.01 Å, all at 5.06 Å, all at 6.13 Å and all at 6.36 Å", "energy_meV_per_magnetic_atom": 2.3}]}, "ground_state": {"method": "r²SCAN+rVV10", "program": "dft", "energy_above_hull_meV_per_atom": 0}, "notes_on_the_results": {"notes": ["By their coarse meshes of k-points, the list's energies can be several meV off.", "The pairs that I bridges at over 140° are Eu–I–Eu at 6.13 Å (142°) and 6.36 Å (144°).", "This is the lowest state found from 15 collinear starts. The list's distances and energies, per Eu, are from rougher runs with fewer k-points, on the structure relaxed from parallel spins. With the full k-points, and relaxed only where that promised a gain, the best other state lies 0.8 meV per Eu higher. The list leaves out further states, from +1.9 up."]}}